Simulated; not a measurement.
{"formula": "YCuSe2", "space_group": "P3m1", "property": "electronic permittivity and Born charges", "method": {"name": "HSE06 perturbation theory, with the ions held, on the structure from r²SCAN", "program": "dft", "known_error": "In our tests of HSE06 on 19 crystals without moments, the electronic permittivity was typically 2% from the measured one, and at worst 35% too low."}, "notes": ["The indices and the reflectance, at normal incidence, hold well below the gap and above the vibrations, and the polarisability is by Clausius and Mossotti's relation. A single permittivity is a mean over directions, and the single index and the reflectance follow from the mean electronic permittivity. The principal indices are listed lowest first, and the birefringence is their spread.", "Tensors have x along a and y in the plane of a and b, and a Born tensor is that of the atom at its site's listed position, with a row for each direction of the field. An element's sites are numbered in the structure's order.", "The structure's stability wasn't tested in HSE06.", "The remaining notes are on the crystal's structure and ground state.", "r²SCAN puts Cu's and Ag's filled d levels too high, so such a compound's gap is typically 0.6 to 1.1 eV too narrow, and can close."], "caution": "Some of these results are doubtful; see the notes after them.", "values": {"electronic_permittivity": 7.5, "refractive_index": 2.74, "principal_refractive_indices": [2.698, 2.759, 2.759], "birefringence": 0.061, "reflectance_below_the_gap": 0.216, "electronic_polarisability_Å3_per_formula_unit": 15.1, "electronic_permittivity_tensor": [[7.61, 0, 0], [0, 7.61, 0], [0, 0, 7.28]], "born_charges_e": [{"site": "Y", "mean": 3.69, "tensor": [[4.15, 0, 0], [0, 4.15, 0], [0, 0, 2.79]]}, {"site": "Cu", "mean": 0.95, "tensor": [[0.9, 0, 0], [0, 0.9, 0], [0, 0, 1.06]]}, {"site": "Se1", "mean": -2.34, "tensor": [[-2.37, 0, 0], [0, -2.37, 0], [0, 0, -2.26]]}, {"site": "Se2", "mean": -2.31, "tensor": [[-2.67, 0, 0], [0, -2.67, 0], [0, 0, -1.59]]}]}, "structure": {"cell": {"a": 4.08, "c": 6.404}, "sites": [["Y", "1a", 0, 0, 0], ["Cu", "1b", "1/3", "2/3", 0.3844], ["Se", "1b", "1/3", "2/3", 0.7628], ["Se", "1c", "2/3", "1/3", 0.2737]], "relaxed_in": "r²SCAN", "starting_structure": "a calculated one from the Materials Project"}, "ground_state": {"method": "r²SCAN", "program": "dft", "energy_above_hull_meV_per_atom": 12, "magnetic_order": "none"}, "notes_on_the_results": {"notes": ["Where the gap without exact exchange is narrow or closed, as it is here, HSE06's electronic permittivity can be far off.", "The remaining notes are on the crystal's structure and ground state.", "Another structure of this formula, one built by analogy with a form of CuScSe₂, in space group C2/m, lies 9 meV per atom below the crystal."]}, "run_times": {"this_property": ["HSE06 single point (4 atoms, 75 k-points): 10 s on 16 vCPUs (Intel Xeon).", "HSE06 DFPT permittivity and Born charges with their ground state (4 atoms, 75 k-points, 384-point k-mesh for the field's response in a reduced basis, 1,152-point k-mesh for the sum of the electric susceptibility, 18-point k-mesh for the exact exchange in that response): 2.1 min on 32 vCPUs (AMD EPYC).", "Together these used 71 vCPU-minutes."]}}